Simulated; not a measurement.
{"formula": "Ni2Mn3Fe(PO4)6", "space_group": "P1", "property": "relaxed structure and formation energy", "method": {"name": "r²SCAN+U (U = 2.4 eV on Ni, 1.7 eV on Mn and 2.5 eV on Fe)", "program": "dft", "known_error": "On oxides and halides with a U in our tests, it missed measured formation enthalpies by 0.03 eV per atom and volumes by 1% on average. Its competing phases and elements may have used any of our builds. Put on one zero, their energies agreed within 0.13 meV per atom in nine of ten, but about one magnetic run in fifty ended in another state."}, "notes": ["A learned potential took the relaxation's first steps, and DFT finished it. No distortion of lower symmetry was looked for, except any that an order of spins or orbitals brings, so the crystal may be unstable against one.", "The hull is built from a list of measured and predicted phases of these elements, in the same method. Most of those were relaxed by a learned potential and then loosely by DFT, which in a few left the potential's cell as it was.", "The energies of the metals with a U, and of O₂, F₂ and Cl₂, each have a shift that is fitted to measured formation enthalpies.", "A label such as Ni1 counts that element's sites, in the structure's order.", "The formation energy is relative to Ni's fitted energy, Mn's fitted energy, Fe's fitted energy, black P (measured enthalpies usually start from red P or else from white P, which lies higher) and O₂'s fitted energy.", "In our tests on oxides, the gap in r²SCAN with a U missed measured ones by 0.5 eV on average, and was about as often too wide as too narrow.", "r²SCAN+U can choose the wrong magnetic order, or give one to a crystal that really has none.", "With a U, an order of the d orbitals can distort a crystal far more than it really does."], "caution": "Some of these results are doubtful; see the notes after them.", "values": {"formation_energy_eV_per_atom": -2.147, "energy_above_hull_meV_per_atom": 31, "band_gap_eV": 0.75, "gap_is_direct": false, "least_direct_gap_eV": 0.8, "density_g_per_cm3": 3.61, "volume_Å3_per_atom": 11.6, "magnetic_order": "ferrimagnetic", "kind_of_order_is_decided_in_this_method": false, "net_moment_μB_per_formula_unit": 1.0, "dimensions_of_bonding": 3, "is_polar": true, "nearest_neighbours_Å": {"P–O": 1.49, "Mn–O": 1.83, "Fe–O": 1.91, "Ni–O": 2.05}, "neighbours": {"Ni1 and Ni2": "6 O at 2.05 to 2.17 Å", "Mn1": "6 O at 1.88 to 2.16 Å [MnO₆ octahedron, uneven bonds, angles 78 to 100°]", "Mn2 and Mn3": "6 O at 1.83 to 1.94 Å [MnO₆ octahedron, angles 79 to 97°]", "Fe": "6 O at 1.91 to 2.10 Å [FeO₆ octahedron, angles 78 to 101°]", "P1, P2, P3, P4, P5 and P6": "4 O at 1.49 to 1.57 Å", "O1, O2, O9, O13, O17, O18, O21 and O22": "1 P at 1.55 to 1.57 Å, 1 Mn at 1.91 to 2.01 Å and 1 Ni at 2.10 to 2.17 Å", "O3, O7 and O12": "1 P at 1.50 to 1.51 Å and 1 Fe at 1.91 to 1.93 Å (P–O–Fe 151 to 152°)", "O4, O8, O11, O15, O16, O19, O20, O23 and O24": "1 P at 1.49 to 1.53 Å and 1 Mn at 1.83 to 2.00 Å (P–O–Mn 149 to 155°)", "O5, O10 and O14": "1 P at 1.53 to 1.54 Å, 1 Ni at 2.09 to 2.15 Å and 1 Fe at 2.04 to 2.10 Å", "O6": "1 P at 1.53 Å, 1 Ni at 2.05 Å and 1 Mn at 2.16 Å"}, "shortest_distances_of_other_pairs_Å": {"Ni–Mn": 2.86, "Ni–Fe": 2.89}, "lowest_mixture_of_other_formulas": [{"formula": "MnPO4", "space_group": "P2_1/c", "share_of_atoms": 0.5, "formation_energy_eV_per_atom": -2.34, "structure_is_by_analogy": true}, {"formula": "Ni2P2O7", "space_group": "P2_1/c", "share_of_atoms": 0.306, "formation_energy_eV_per_atom": -2.1, "structure_is_from": "the Materials Project"}, {"formula": "FePO4", "space_group": "P-1", "share_of_atoms": 0.167, "formation_energy_eV_per_atom": -2.197, "structure_is_from": "the Materials Project"}, {"formula": "O2", "share_of_atoms": 0.028}], "energy_above_that_mixture_meV_per_atom": 31}, "structure": {"cell": {"a": 8.269, "b": 8.319, "c": 8.399, "alpha": 60.49, "beta": 61.16, "gamma": 61.3}, "sites": [["Ni", "1a", 0, 0, 0], ["Ni", "1a", 0.4984, 0.4989, 0.503], ["Mn", "1a", 0.1348, 0.1431, 0.1468], ["Mn", "1a", 0.6397, 0.643, 0.6435], ["Mn", "1a", 0.8559, 0.8581, 0.8618], ["Fe", "1a", 0.3561, 0.3556, 0.3601], ["P", "1a", 0.0389, 0.7522, 0.4666], ["P", "1a", 0.2482, 0.5439, 0.9581], ["P", "1a", 0.4592, 0.0366, 0.7506], ["P", "1a", 0.5429, 0.9537, 0.251], ["P", "1a", 0.748, 0.4614, 0.0411], ["P", "1a", 0.9473, 0.2515, 0.5517], ["O", "1a", 0.0467, 0.9184, 0.2667], ["O", "1a", 0.0833, 0.7454, 0.9382], ["O", "1a", 0.1104, 0.3106, 0.5176], ["O", "1a", 0.1917, 0.3785, 0.9924], ["O", "1a", 0.2387, 0.5938, 0.4517], ["O", "1a", 0.2603, 0.0422, 0.9061], ["O", "1a", 0.3072, 0.5132, 0.1169], ["O", "1a", 0.3804, 0.9842, 0.1944], ["O", "1a", 0.4094, 0.5669, 0.7561], ["O", "1a", 0.4519, 0.2381, 0.5911], ["O", "1a", 0.5093, 0.8834, 0.6693], ["O", "1a", 0.513, 0.1152, 0.3061], ["O", "1a", 0.5632, 0.7511, 0.4172], ["O", "1a", 0.5899, 0.4503, 0.2394], ["O", "1a", 0.6157, 0.989, 0.8294], ["O", "1a", 0.6735, 0.5089, 0.8834], ["O", "1a", 0.7449, 0.4149, 0.5764], ["O", "1a", 0.7457, 0.932, 0.0882], ["O", "1a", 0.8269, 0.6164, 0.9966], ["O", "1a", 0.8814, 0.6787, 0.5053], ["O", "1a", 0.9091, 0.2615, 0.0497], ["O", "1a", 0.9307, 0.0851, 0.7539], ["O", "1a", 0.9705, 0.1964, 0.3958], ["O", "1a", 0.9942, 0.8223, 0.6248]], "relaxed_in": "r²SCAN+U (U = 2.4 eV on Ni, 1.7 eV on Mn and 2.5 eV on Fe)", "before_relaxation": {"source": "a calculated one from the Materials Project", "space_group": "R3", "cell": {"a": 8.564, "c": 20.513}, "sites": [["Ni", "3a", 0, 0, 0], ["Ni", "3a", 0, 0, 0.4985], ["Mn", "3a", 0, 0, 0.1414], ["Mn", "3a", 0, 0, 0.6412], ["Mn", "3a", 0, 0, 0.8579], ["Fe", "3a", 0, 0, 0.3564], ["P", "9b", 0.0001, 0.2951, 0.2484], ["P", "9b", 0.0426, 0.6673, 0.4169], ["O", "9b", 0.0014, 0.1998, 0.3107], ["O", "9b", 0.0034, 0.8105, 0.8126], ["O", "9b", 0.0171, 0.1782, 0.9229], ["O", "9b", 0.0179, 0.8339, 0.4255], ["O", "9b", 0.1343, 0.4675, 0.8524], ["O", "9b", 0.138, 0.6684, 0.3538], ["O", "9b", 0.1676, 0.4884, 0.2404], ["O", "9b", 0.1715, 0.6894, 0.7418]]}}, "notes_on_the_results": {"notes": ["The crystal's relaxation began in space group R3 with 36 atoms in the primitive cell, and didn't keep that symmetry.", "Through its 6 O, Ni1 shares faces with 2 Mn, and corners with 6 P. Through its 6 O, Ni2 shares faces with 1 Mn and 1 Fe, and corners with 6 P. Through its 6 O, each Mn shares a face with 1 Ni, and corners with 6 P. Through its 6 O, Fe shares a face with 1 Ni, and corners with 6 P. Through its 4 O, each P shares corners with 2 Ni, 3 Mn and 1 Fe.", "The FePO₄ in the mixture lies 17 meV per atom below a measured form, which is in space group P3_121 (COD 1518115).", "No other structure of this formula was found to lie lower.", "The magnetic order is undecided, since the lowest states are too close to rank with confidence.", "Occupations of the d shells' natural orbitals, out of 1 for each spin, with U = 2.5 eV on Fe and 1.7 eV on Mn and 2.4 eV on Ni: Ni1, majority 1.00 × 4, 0.99 and minority 1.00 × 2, 0.99, 0.11, 0.10; Ni2, majority 1.00 × 3, 0.99 × 2 and minority 1.00 × 2, 0.99, 0.11, 0.10; Mn1, majority 1.00, 0.99 × 2, 0.97, 0.39 and minority 0.22, 0.15, 0.08, 0.07, 0.06; Mn2, majority 0.99 × 3, 0.47, 0.45 and minority 0.29 × 2, 0.15 × 2, 0.12. Other sites are left out.", "The electrons with a U may settle in several states, and this is the lowest that a search found in this cell. The orbitals with a U have less symmetry than the starting structure, and the atoms were free to follow.", "The band gap is indirect, from the zone-boundary point k = (0.5, 0.5, 0.5) to the zone-boundary point k = (0, 0.5, 0.5). Both edges of the gap belong to the minority spin. The least direct gap within one spin lies at a point near k = (−0.01, 0.31, 0.3). Here k is in the reciprocal axes of the conventional cell."]}, "run_times": {"relaxation_and_ground_state": ["The learned potential PET-OMat, first guess at the structure, which DFT may not use (36 atoms): 15 s on 4 vCPUs (AMD EPYC).", "r²SCAN+U single point (36 atoms, 3×3×3 k-mesh, spin-polarised): 42 s on 16 vCPUs (AMD EPYC).", "r²SCAN+U search for the lowest filling of the orbitals, 3 runs (36 atoms, spin-polarised, light settings): from 59 s (8 k-points) to 14 min (9 k-points) on 4 vCPUs (AMD EPYC), summing to 19 min.", "r²SCAN+U single point, 65 runs (spin-polarised): from 22 s (36 atoms, 3×3×3 k-mesh, light settings) to 3.7 min (72 atoms, 60 k-points) on 16 vCPUs, summing to 41 min.", "r²SCAN+U relaxation, 9 runs (spin-polarised): from 1.8 min (36 atoms, 120 k-points, 2 steps) to 7.7 min (36 atoms, 98 k-points, 15 steps) on 16 vCPUs (AMD EPYC), summing to 32 min.", "r²SCAN+U single point with band energies, 3 runs (36 atoms, 120 k-points, spin-polarised): from 1.8 min (bands at 15 k-points) to 4.2 min (bands at 230 k-points) on 16 vCPUs (AMD EPYC), summing to 8.3 min.", "Together these used 23 vCPU-hours."]}}